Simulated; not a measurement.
{"formula": "MgO", "space_group": "Fm-3m", "property": "point defect", "of": {"defect": "interstitial H"}, "method": {"name": "HSE06 supercell at one k-point, with the atoms relaxed from where r²SCAN left them after a search in PBEsol, and corrected for its size, with r²SCAN's changes of energy in a larger supercell of 160 atoms", "program": "VASP 6.6.1, with our DFT code for the band gap and the permittivities, and pydefect 0.10.1 for the correction", "known_error": "Hydrogen's levels were 0.09 eV from measured ones on average in eight semiconductors, though in wide gaps it came out deep where a shallow state is also seen; those tests had no larger supercell and no relaxation in the hybrid."}, "notes": ["Charges from +1 to −1 were calculated, in a supercell of 78 atoms whose images lie 9.9 Å apart. There, at one mean-value k-point, away from Γ, VASP relaxed nine defect structures with PBEsol, and then, with r²SCAN, the best at each charge that the defect held. A relaxation stops, often at its first step in the second functional, once it is predicted to gain under 4 meV more in the first or 8 meV in the second, and that gain is counted. One that runs out of steps may have up to 50 meV left. The size correction (after Kumagai and Oba) uses a static permittivity of 9.8.", "Only the nearest neighbours are listed, so longer bonds may be left out.", "The remaining notes are on the crystal's structure and ground state.", "The gap in r²SCAN is typically 20 to 30% too narrow, by our tests."], "caution": "Some of these results are doubtful; see the notes after them.", "values": {"host_band_gap_eV": 6.54, "stable_charges": [1, -1], "transition_levels": [{"charges": "+1/-1", "above_valence_band_eV": 4.84, "below_conduction_band_eV": 1.7}]}, "structure": {"cell": {"a": 4.204}, "sites": [["Mg", "4a", 0, 0, 0], ["O", "4b", 0.5, 0.5, 0.5]], "relaxed_in": "r²SCAN", "starting_structure": "a measured one from the Crystallography Open Database"}, "ground_state": {"method": "r²SCAN", "program": "our DFT code", "energy_above_hull_meV_per_atom": 0, "magnetic_order": "none"}, "notes_on_the_results": {"notes": ["VASP then relaxed the perfect cell and three of the defect's structures in HSE06, on the same lattice. The perfect cell's atoms hardly moved. The valence-band top is the perfect cell's highest level, moved by r²SCAN's step from its k-point to the true top, and the gap of 6.5 eV is HSE06's by our DFT code.", "With r²SCAN, VASP also relaxed the states that are stable or nearly so in a larger supercell, of 160 atoms whose images lie 12.6 Å apart, and corrected them likewise. That changed their energies by 0.00 eV at +1, 0.00 eV at 0 and −0.01 eV at −1. HSE06 wasn't run in that cell, and its energies at those charges are given the same changes.", "As the Fermi level rises through the gap, the defect's charge goes from +1 to −1. (+1/−1) lies 4.84 eV above the valence-band top and 1.70 eV below the conduction-band bottom. It takes more than one electron at once (negative U), and there the charge 0 lies 0.63 eV higher.", "Counting from the valence-band top, the study from r²SCAN's energies, in the same gap, has (+1/−1) at 4.83 eV.", "At a charge of +1, it has 1 O at 0.98 Å. At a charge of −1, it has 4 Mg at 1.77 Å and 4 O at 2.08 Å.", "The defect's own relaxation in HSE06 gained 0.01 eV at +1, 0.01 eV at 0 and 0.00 eV at −1.", "From H₂ gas at 1000 K and 1 bar, whatever else that would form, H⁺ costs −0.68 eV with the Fermi level at the valence-band top.", "HSE06 often makes so wide a gap too narrow, by a few tenths of an eV or, in the widest, by over 2 eV, so levels may lie further from one edge or both than is given, and one just inside the true gap may be missed.", "The remaining notes are on the crystal's structure and ground state.", "Learned potentials relaxed some other structures of this formula and put them higher, and DFT didn't calculate them, so one may still be lower."]}, "run_times": {"this_property": ["Our DFT code, r²SCAN single point (2 atoms, 8×8×8 k-mesh): 4 s on 4 vCPUs (Intel Xeon).", "Our DFT code, HSE06 single point (2 atoms, 7×7×7 k-mesh): 2 s on 16 vCPUs (Intel Xeon).", "Our DFT code, r²SCAN single point with band energies (2 atoms, 10×10×10 k-mesh, bands at 4 k-points): 6 s on 4 vCPUs (Intel Xeon).", "Our DFT code, r²SCAN DFPT Γ-point phonons, permittivity and Born charges with their ground state (2 atoms, 8×8×8 k-mesh, 8×8×8 k-mesh for the density and further k-points of its own for the field's response): 7 s on 4 vCPUs (Intel Xeon).", "pydefect, finite-size charge corrections, 13 runs: 2 to 3 s each on 4 vCPUs, summing to 29 s.", "Its runs, timed or not, include those on the perfect crystal, and the semilocal search for the defect's structures."]}}